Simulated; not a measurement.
{"formula": "BaBi2Sb", "space_group": "C2/m", "property": "Bader charges", "method": {"name": "r²SCAN+rVV10, with Bader's analysis of the density", "program": "our DFT code", "known_error": "In our tests on over 100 crystals, our DFT code's and VASP's mean charges of an element differed by 0.01 e in the median, and by about 0.3 e at most, in perchlorates, where our DFT code's match a calculation with all the electrons."}, "notes": ["A Bader charge is not an oxidation state: in a salt it's usually smaller, and in an alloy it also counts how the atoms share the space.", "Our own script averages the atoms' charges, and gives any maximum of the density on a bond between two like atoms of a non-metal or metalloid to those atoms.", "Electrons between the atoms, as in an electride, count as an atom's unless the density has a maximum there.", "The values leave out spin–orbit coupling."], "structure": {"cell": {"a": 12.211, "b": 4.315, "c": 5.73, "beta": 112.19}, "sites": [["Ba", "2a", 0, 0, 0], ["Bi", "4i", 0.2123, 0, 0.6567], ["Sb", "2d", 0, 0.5, 0.5]], "relaxed_in": "r²SCAN+rVV10", "starting_structure": "a calculated one from the Alexandria database"}, "values": {"mean_charges_e": {"Ba": 1.25, "Bi": -0.27, "Sb": -0.71}, "mean_basin_volumes_Å3": {"Ba": 29.0, "Bi": 37.1, "Sb": 36.6}}, "ground_state": {"method": "r²SCAN+rVV10", "program": "our DFT code", "energy_above_hull_meV_per_atom": 76, "magnetic_order": "none"}, "run_times": {"this_property": ["Our DFT code, r²SCAN+rVV10 single point with Bader charges (4 atoms, 1,728 k-points): 23 s on 16 vCPUs (Intel Xeon)."]}}